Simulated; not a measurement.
{"formula": "SrSeF6", "space_group": "R-3m", "property": "elastic stiffness", "method": {"name": "r²SCAN, from the stresses under small strains with the atoms relaxed, at 0 K", "program": "dft", "known_error": "In our tests of r²SCAN on semiconductors and insulators without moments, the bulk modulus was typically 6% from the measured one (167 crystals), and the shear modulus 4%, mostly too high (57)."}, "notes": ["The remaining notes are on the crystal's structure and ground state.", "The gap of a halide in r²SCAN is typically 25 to 35% too narrow, by our tests."], "caution": "Some of these results are doubtful; see the notes after them.", "values": {"bulk_modulus_GPa": null, "shear_modulus_GPa": null, "young_modulus_GPa": null, "poisson_ratio": null, "elastically_stable": null, "elastic_constants_GPa": null, "density_g_per_cm3": 4.32}, "structure": {"cell": {"a": 7.254, "c": 7.093}, "sites": [["Sr", "3a", 0, 0, 0], ["Se", "3b", 0, 0, 0.5], ["F", "18h", 0.1203, 0.8797, 0.6714]], "relaxed_in": "r²SCAN", "starting_structure": "a calculated one from the Alexandria database"}, "ground_state": {"method": "r²SCAN", "program": "dft", "energy_above_hull_meV_per_atom": 93, "magnetic_order": "none"}, "notes_on_the_results": {"notes": ["A strain of about 1% moves atoms by up to 0.32 Å, and that cell ends about 5 meV per atom below the relaxed crystal. So the crystal is unstable, or only a small barrier keeps it from a lower structure, and there are no reliable elastic constants. Atoms of the site F move furthest, one of them roughly along a, under the strain ε₁ = −0.7%, ε₂ = −0.3%, ε₄ = +0.9%, ε₅ = +0.5%, ε₆ = −1.4% (x along a and y in the plane of a and b).", "A linear fit to the stresses all the same gives, in GPa, C₁₁ = 71.9, C₁₂ = 43.2, C₁₃ = 35.8, C₃₃ = 131, C₄₄ = 18.7, C₁₄ = 2.1 (atoms relaxed under strains of about 1%, x along a and y in the plane of a and b). Hill's mean of those gives a bulk modulus of 54.8 GPa and a shear modulus of 19.5 GPa. These numbers may be far off, and don't count as results.", "That fit includes the lower structure's stress, so its numbers aren't this crystal's.", "The remaining notes are on the crystal's structure and ground state.", "The crystal's relaxation began in space group C2/m with 8 atoms in the primitive cell, and ended within 0.03 Å of the higher symmetry of space group R-3m."]}, "run_times": {"this_property": ["r²SCAN relaxation in a fixed cell for the elastic constants, 4 runs (8 atoms, 160 k-points): from 14 s (3 steps) to 18 s (4 steps) on 4 vCPUs (AMD EPYC), summing to 62 s.", "r²SCAN relaxation in a fixed cell for the elastic constants, 4 runs (8 atoms, 160 k-points): from 13 s (6 steps) to 19 s (7 steps) on 16 vCPUs (AMD EPYC), summing to 60 s.", "Together these used 20 vCPU-minutes."]}}